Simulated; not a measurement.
{"formula": "Y8Ge3AsS4", "space_group": "R-3m", "property": "optical response and colour of a metal", "method": {"name": "r²SCAN", "program": "dft", "known_error": "In our tests on 21 metals, its reflectance near 633 nm missed the measured one by 4 percentage points in the median, but by 19 to 28 in copper, TiN and AuAl₂, and in an earlier test by 38 in VN."}, "notes": ["The spectrum is that of independent particles, without local fields or spin–orbit coupling. The free electrons' damping isn't calculated, but taken as 0.1 eV. The transitions between bands are smeared by 0.1 eV, and their lifetimes, which would smooth peaks and dips, are left out.", "A reflectance is a flat surface's at normal incidence, and the colour is that of its mirror reflection in daylight. They and ε are means over polarisations. The film is free-standing and has that mean ε, and the sunlight is AM1.5G. The sphere is far smaller than the wavelength, and a value for a range is a mean over photon energy.", "The lowest plasmon is taken as the first energy at which ε₁ rises through zero with an ε₂ under 2, or under 5 if that zero is sharp. The strongest peak of energy loss can lie far higher. Over 8 eV ε₁ often grazes zero, so the plasmon can be many eV wide, and another zero could have counted. Its energy hasn't been tested against measurement."], "structure": {"cell": {"a": 8.115, "c": 19.773}, "sites": [["Y", "6c", 0, 0, 0.2488], ["Y", "18h", 0.1653, 0.8347, 0.0849], ["Ge", "9d", 0.5, 0, 0.5], ["As", "3b", 0, 0, 0.5], ["S", "3a", 0, 0, 0], ["S", "9e", 0.5, 0, 0]], "relaxed_in": "r²SCAN", "starting_structure": "a calculated one from the Alexandria database"}, "values": {"unscreened_plasma_energy_of_free_electrons_eV": 2.9, "polarisation_of_plasmon_and_onset": "none, as they are those of the mean ε", "lowest_plasmon_eV": 16.3, "interband_onset_eV": null, "reflectance_percent": {"450 nm": 32, "550 nm": 34, "633 nm": 36, "650 nm": 36}, "permittivity_at_633_nm": {"ε1": 5.6, "ε2": 9.7}, "interband_ε2": {"0.5 eV": 3.2, "0.75 eV": 5.1, "1 eV": 6.5, "1.25 eV": 9.5, "1.5 eV": 11, "2 eV": 9.4, "3 eV": 8.2, "5 eV": 7.1}, "colour_CIELAB": {"L*": 65, "a*": 1, "b*": 3, "C*": 3}, "sunlight_absorbed_by_an_opaque_piece_percent": 63, "daylight_through_a_10_nm_film_percent": 44, "width_of_hyperbolic_range_eV": 0.0, "absorption_of_a_small_sphere_in_water_um2_per_um3": {"400 to 700 nm": 15, "700 to 1350 nm": 6.3}, "mean_interband_ε2_from_800_to_2500_nm": 7.3}, "ground_state": {"method": "r²SCAN", "program": "dft", "energy_above_hull_meV_per_atom": 17, "magnetic_order": "none"}, "notes_on_the_results": {"notes": ["The mean ε₁ first rises through zero at 0.75 eV, but with an ε₂ of 7.0 that is too damped to count as a plasmon. The lowest zero that is sharp, or has little loss, is the plasmon at 16.30 eV.", "Up to 8 eV, the mean ε₂ of the transitions between bands has a local peak of 11 at 1.5 eV. It is already over 1 at 0.3 eV, the lowest energy that is looked at, so no onset is given. A clear window, in which it stays under 1 just above the plasmon, is looked for only where the plasmon lies under 5 eV.", "At 633 nm, depending on the polarisation, it reflects 35% across c and 38% along c, a contrast of 3 points.", "Between 0.5 and 5 eV, a small sphere of it in water absorbs with its most prominent peak at 0.71 eV, where its cross-section for each volume is 11 μm² per μm³ and ε is −2.9 + 4.2i for the polarisation that absorbs most. By 5 eV that cross-section has risen further, to 42. The sphere's plasmon needs ε₁ near −3.5 and a small ε₂.", "From 6.57 eV to 7.40 eV, ε₁ is negative for one polarisation and positive for another. But to count as hyperbolic it has to be larger in size than ε₂ in both, and no such range is 0.05 eV wide. Within that stretch it comes nearest at 7.07 eV, where ε is −1.2 + 6.7i across c and 1.3 + 7.0i along c."]}, "run_times": {"this_property": ["r²SCAN single point with independent-particle optics (16 atoms, 196 k-points, 98-point k-mesh for the optics, 232 bands, k·p interpolation between the k-points): 2.5 min on 4 vCPUs (AMD EPYC)."]}}